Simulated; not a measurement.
{"formula": "Ag5ZnAl6", "space_group": "Cmmm", "property": "orbital make-up of the electronic states", "method": {"name": "r²SCAN, with Löwdin's projections of the states", "program": "our DFT code", "known_error": "In our tests on 61 crystals, our DFT code and VASP agreed within 0.05 eV on a centre and 1 point on a share nine times in ten, but another choice of orbitals often changes a share by 10 to 60% of itself, and typically moves a centre by 0.1 eV, or by 0.3 for an early metal's d and 0.7 for a metal's p."}, "notes": ["Our DFT code projects the states on free atoms' orbitals, made orthogonal by Löwdin's method, and our own script averages over energy, so counts and shares are approximate.", "A shell's centre is the mean energy of the middle 80% of its filled states, over all its element's atoms, and its marks are the means around their 10% and 90% points. Its count includes its share of the bonds, so a formally empty shell has one too.", "In our tests against measurement (in arXiv:1505.05245 and arXiv:2007.11150), r²SCAN put the d states of Zn and Cd 1.6 to 3.2 eV too high.", "Energies are from the Fermi level, and states are counted down to −12 eV, or −17 for Zn 3d and Al 3p. A shell may have gaps between its marks, so its centre is a mean and needn't be a level. Weight in a distant band can pull a mark far out, and the centre too.", "Densities of states are of both spins, and are converged to about 5%, except beside narrow peaks and in dips. Those at the Fermi level are averaged over about 0.1 eV, so beside a steep edge they take in its tail."], "caution": "Some of these results are doubtful; see the notes after them.", "values": {"filled_shells": {"Ag 4d": {"electrons_per_atom": 9.7, "centre_eV": -5.87, "lower_mark_eV": -7.0, "upper_mark_eV": -4.5}, "Zn 3d": {"electrons_per_atom": 9.9, "centre_eV": -8.04, "lower_mark_eV": -8.3, "upper_mark_eV": -7.3}, "Al 3p": {"electrons_per_atom": 2.5, "centre_eV": -4.14, "lower_mark_eV": -8.2, "upper_mark_eV": -0.8}}, "states_at_the_fermi_level_per_eV_per_atom": 0.35, "mean_states_per_eV_per_atom_in_ranges_from_the_fermi_level": {"−1.5 to 0 eV": 0.3, "−0.3 to 0 eV": 0.36, "0 to 0.3 eV": 0.32, "0 to 1.5 eV": 0.32}, "shares_at_the_fermi_level_percent": {"Al 3p": 43, "Ag 4d": 10, "the rest": 47}, "states_at_the_fermi_level_per_eV_per_atom_of_its_element": {"Ag 4d": 0.085, "Zn 3d": 0.015, "Al 3p": 0.3}}, "structure": {"cell": {"a": 4.036, "b": 12.139, "c": 8.024}, "sites": [["Ag", "2a", 0, 0, 0], ["Ag", "4i", 0, 0.333, 0], ["Ag", "4j", 0, 0.3364, 0.5], ["Zn", "2d", 0, 0, 0.5], ["Al", "4l", 0, 0.5, 0.2528], ["Al", "8n", 0, 0.1655, 0.2531]], "relaxed_in": "r²SCAN", "starting_structure": "a calculated one from the Alexandria database"}, "ground_state": {"method": "r²SCAN", "program": "our DFT code", "energy_above_hull_meV_per_atom": 78, "magnetic_order": "none"}, "notes_on_the_results": {"notes": ["Within 1.5 eV of the Fermi level the density of states, per eV and atom and averaged over about 0.1 eV, is highest (0.36) at −0.05 eV. Within 1.5 eV of the Fermi level it is lowest (0.26) at −1.35 eV.", "The rest of the states lies in shells that aren't named, such as most elements' outer s, or in no orbital, as between the atoms. At the Fermi level it is so large that the named shells are a poor description. Most metals' empty p shells aren't projected on, so their neighbours' counts and shares take in part of that weight.", "The remaining notes are on the crystal's structure and ground state.", "The crystal's relaxation began in space group P2/m with 12 atoms in the primitive cell, and ended within 0.03 Å of the higher symmetry of space group Cmmm."]}, "run_times": {"this_property": ["Our DFT code, r²SCAN single point with density of states (12 atoms, 270 k-points, 1,496-point k-mesh for the density of states): 51 s on 16 vCPUs (Intel Xeon)."]}}